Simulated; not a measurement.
{"formula": "NbRh3", "space_group": "Pm-3m", "property": "relaxed structure and ground state", "method": {"name": "r²SCAN+rVV10", "program": "dft", "in_general": "The crystal is relaxed with density functional theory in a plane-wave PAW code, using r²SCAN+rVV10, with spin. That is r²SCAN, a meta-GGA functional, with the nonlocal rVV10 term for dispersion forces. DFT starts from a learned potential's guess (PET-MAD or PET-OMat) where that lies near the starting structure, and from the starting structure too where the guess goes far. A few collinear magnetic orders are tried wherever a moment survives, and the relaxation keeps the starting symmetry unless such an order lowers it. All this is at 0 K, for perfectly ordered crystals, without zero-point energy, spin–orbit coupling or a Hubbard U."}, "structure": {"cell": {"a": 3.855}, "sites": [["Nb", "1a", 0, 0, 0], ["Rh", "3c", 0, 0.5, 0.5]], "relaxed_in": "r²SCAN+rVV10", "starting_structure": "a measured one from the Crystallography Open Database", "before_relaxation": {"space_group": "Pm-3m", "cell": {"a": 3.857}, "sites": [["Nb", "1a", 0, 0, 0], ["Rh", "3c", 0, 0.5, 0.5]]}}, "values": {"volume_Å3_per_atom": 14.32, "density_g_per_cm3": 11.64, "formation_energy_eV_per_atom": -0.576, "cohesive_energy_eV_per_atom": 6.64, "band_gap_eV": 0.0, "magnetic_order": "none"}, "measured": ["Measured at an unlisted temperature: a = 3.857 Å (Transactions of the Metallurgical Society of AIME 230, 1250, 1964; COD 1539040). The relaxed volume is 0.2% smaller."], "notes_on_the_results": {"notes": ["Relaxed NbRh₃: space group Pm-3m, 4 atoms in the primitive cell, 14.32 Å³ per atom, 11.64 g/cm³", "Neighbours: Nb has 12 Rh at 2.73 Å [cuboctahedron]. Rh has 4 Nb at 2.73 Å and 8 Rh at 2.73 Å [cuboctahedron]. The shortest Nb–Nb distance is 3.85 Å.", "Formation energy: −0.576 eV per atom, from bcc Nb (space group Im-3m) and fcc Rh (space group Fm-3m).", "Cohesive energy: 6.64 eV per atom, from free atoms. The elements' own are Nb 6.77, Rh 5.82. The calculated values leave out spin–orbit coupling.", "Magnetism: no moments. No lower state came from starting with parallel spins.", "Band gap (r²SCAN+rVV10): none, so it is a metal. The density of states at the Fermi level, averaged over about 0.1 eV, is 0.49 per eV per atom."]}, "run_times": {"this_calculation": ["r²SCAN+rVV10 single point, 4 runs (4 atoms): from 3 s (9×9×9 k-mesh, spin-polarised, light settings) to 9 s (256 k-points, spin-polarised) on 4 vCPUs, summing to 19 s.", "r²SCAN+rVV10 relaxation (4 atoms, 686 k-points, 5 steps): 9 s on 4 vCPUs (Intel Xeon).", "r²SCAN+rVV10 relaxation (4 atoms, 3,456 k-points, 4 steps): 4 s on 16 vCPUs (AMD EPYC).", "r²SCAN+rVV10 single point with band energies (4 atoms, 686 k-points, bands at 140 k-points): 13 s on 4 vCPUs (Intel Xeon).", "Together these used 3.8 vCPU-minutes."]}}